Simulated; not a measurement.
{"formula": "Bi2CrS4", "space_group": "C2/m", "property": "band gap", "method": {"name": "HSE06, without phonons or spin–orbit coupling", "program": "dft", "known_error": "In our tests on 44 magnetic insulators of 3d metals, HSE06 missed the measured gap, mostly an edge of absorption, by 0.7 eV on average, and was usually too wide."}, "notes": ["The least direct gap is taken within one spin.", "Spin–orbit coupling, which is left out, may narrow or close this gap.", "In our tests on 266 insulators with bismuth, it took 0.45 eV off the gap in the median, and up to 1.7.", "HSE06's band edges were sought on its k-mesh, at points where the ground state's bands lie at or near their edges, and where its own levels pointed to a narrower gap. So a place that symmetry doesn't fix is usually taken from those bands, and is only rough.", "HSE06 can open a false gap in a magnetic chalcogenide, pnictide or intermetallic compound of V, Cr, Fe, Co or Ni that is really a metal, or make a real gap far too wide: in one of our tests three times the measured one.", "HSE06 with spin–orbit coupling isn't set up here for magnets.", "Coordinates of k are in the reciprocal axes of the conventional cell.", "The remaining notes are on the crystal's structure and ground state.", "r²SCAN can give a metal moments that are too large, or that the real one lacks, and can choose the wrong order."], "caution": "The crystal's structure or ground state is in some doubt; see the notes after the results.", "structure": {"cell": {"a": 12.536, "b": 3.94, "c": 14.708, "beta": 115.11}, "sites": [["Bi", "4i", 0.2174, 0, 0.3697], ["Bi", "4i", 0.3484, 0, 0.1384], ["Cr", "2a", 0, 0, 0], ["Cr", "2c", 0, 0, 0.5], ["S", "4i", 0.0097, 0, 0.1672], ["S", "4i", 0.159, 0, 0.6708], ["S", "4i", 0.3459, 0, 0.959], ["S", "4i", 0.3983, 0, 0.5506]], "relaxed_in": "r²SCAN", "starting_structure": "a calculated one from the Open Quantum Materials Database"}, "values": {"band_gap_eV": 0.77, "gap_type": "indirect", "valence_top_at": "near k = (0, 0.25, 0)", "conduction_bottom_at": "zone-boundary point k = (1, 0, 0)", "least_direct_gap_eV": 0.83, "least_direct_gap_at": "zone-boundary point k = (1, 0, 0)", "band_gap_with_spin_orbit_eV": null}, "ground_state": {"method": "r²SCAN", "program": "dft", "energy_above_hull_meV_per_atom": 84, "band_gap_eV": 0.0, "band_gap_with_spin_orbit_eV": 0.0, "magnetic_order": "ferromagnetic", "kind_of_order_is_decided_in_this_method": false}, "notes_on_the_results": {"notes": ["Both edges belong to the majority spin.", "The structure was relaxed as a metal's, since r²SCAN leaves it no gap.", "The remaining notes are on the crystal's structure and ground state.", "The magnetic order is undecided, since the lowest states are too close to rank with confidence.", "The ground state's bands, in r²SCAN, touch or overlap only slightly, and that functional can close a real gap.", "Spin–orbit coupling takes the ground state's density of states at the Fermi level from 0.08 to 0.18 per eV per atom."]}, "run_times": {"this_property": ["HSE06 single point with band energies, 2 runs (14 atoms, 64 k-points, spin-polarised): 68 s (bands at 5 k-points) and 77 s (bands at 9 k-points) on 16 vCPUs (AMD EPYC).", "HSE06 single point with band energies (14 atoms, 64 k-points, bands at 9 k-points, spin-polarised): 51 s on 32 vCPUs (AMD EPYC).", "PBEsol+U single point, 2 runs (14 atoms, 12 k-points, spin-polarised): 11 to 12 s each on 4 vCPUs (AMD EPYC).", "PBEsol+U search for the lowest filling of the orbitals (14 atoms, 12 k-points, spin-polarised, light settings): 51 s on 4 vCPUs (AMD EPYC).", "Together these used 71 vCPU-minutes."]}}